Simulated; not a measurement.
{"formula": "CuPSe4", "space_group": "C2/c", "property": "spin–orbit splittings at the band edges", "method": {"name": "r²SCAN with spin–orbit coupling", "program": "dft", "known_error": "In our tests on 11 semiconductors with no atom heavier than tellurium, r²SCAN's split-off energies were typically 5% under the measured ones (in Carrier and Wei, arXiv:cond-mat/0403409), while its gaps are usually too narrow, and its spin splittings have had only one test against measurement (Sakano et al., arXiv:1205.3005)."}, "notes": ["The bands, and so the gap, were made self-consistent with spin–orbit coupling, with no atom moved.", "The crystal has an inversion, which with time reversal keeps every level twofold, so no band's spins are split.", "Coordinates of k are in the reciprocal axes of the conventional cell.", "The remaining notes are on the crystal's structure and ground state.", "r²SCAN+rVV10 puts Cu's and Ag's filled d levels too high, so such a compound's gap is typically 0.6 to 1.1 eV too narrow, and can close."], "structure": {"cell": {"a": 12.777, "b": 9, "c": 5.842, "beta": 105.59}, "sites": [["Cu", "4c", 0.25, 0.25, 0], ["P", "4e", 0, 0.7482, 0.25], ["Se", "8f", 0.0992, 0.3743, 0.0601], ["Se", "8f", 0.1354, 0.1288, 0.6717]], "relaxed_in": "r²SCAN+rVV10", "starting_structure": "a calculated one from the Alexandria database"}, "values": {"r²SCAN_gap_without_the_coupling_eV": 0.75, "r²SCAN_gap_with_the_coupling_eV": 0.73, "valence_top_at": "near k = (0.83, 0, −0.56)", "conduction_bottom_at": "Γ", "valence_spin_splitting_meV": 0, "valence_spin_splitting_coefficient_α_eV_Å": 0, "conduction_spin_splitting_meV": 0, "conduction_spin_splitting_coefficient_α_eV_Å": 0}, "ground_state": {"method": "r²SCAN+rVV10", "program": "dft", "energy_above_hull_meV_per_atom": 45, "magnetic_order": "none"}, "notes_on_the_results": {"notes": ["Without the coupling, neither edge is a threefold level that lies clear of the other bands, so no split-off energy is given.", "The remaining notes are on the crystal's structure and ground state.", "The crystal's relaxation began in space group P-1 with 12 atoms in the primitive cell, and ended within 0.03 Å of the higher symmetry of space group C2/c."]}, "run_times": {"this_property": ["r²SCAN single point (12 atoms, 36 k-points): 13 s on 4 vCPUs (AMD EPYC).", "r²SCAN single point (12 atoms, 140 k-points): 13 s on 16 vCPUs (AMD EPYC).", "r²SCAN single point with band energies, 3 runs (12 atoms, 72 k-points): from 10 s (bands at 15 k-points) to 19 s (bands at 197 k-points) on 16 vCPUs (AMD EPYC), summing to 43 s.", "r²SCAN+SOC single point with band energies (12 atoms, 45 k-points, with a search for the band edges over many further k-points): 24 s on 16 vCPUs (AMD EPYC).", "Together these used 22 vCPU-minutes."]}}